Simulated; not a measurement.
{"layers_of": "Cp", "formula": "C5H5", "series": "Only the coverage changes.", "abbreviations": {"Cp": "cyclopentadienyl, C5H5"}, "face": "Ru(10-15)", "about": "Part of a network of reactions for the thermal atomic layer deposition of Ru on itself. The slab was cut from the crystal at rev-vdW-DF2's lattice (a = 2.711, c = 4.276 Å), and is 7.2 Å thick, with its lowest 50% of atoms held. It has narrow (0001) terraces, between steps of both close-packed sorts. In rev-vdW-DF2's tests of this slab with Cl, CO and an adatom, a finer k-mesh than the energies' moved an energy of adsorption by up to 0.01 eV (0.6%), a wider cell (where the site was the same) by 0.01 eV (0.6%), and more held layers by 0.13 eV (7.0%), where the percentages are of those energies' mean size.", "method": "Plane-wave PAW DFT in our DFT code. rev-vdW-DF2 made the structures and vibrations, from starts that learned potentials proposed, and r²SCAN+rVV10, optB88-vdW and RPBE are single points on those structures. optB88-vdW is close kin to rev-vdW-DF2, so their agreement shows little. RPBE has no dispersion, so it binds large fragments too weakly, to the slab and to each other. A star marks what is adsorbed. Energies are electronic, with no zero-point energy unless they say so. PET-MAD ran with D3 dispersion. The slab is Ru100, with its lowest 50 atoms held, in a cell of 1.69 nm² by 25 Å, with a dipole correction. Its k-mesh is 2×2 shifted for structures and 2×2 shifted for energies, which are extrapolated from a Gaussian smearing of 0.2 eV. Each energy had a search for lower electronic states. rev-vdW-DF2's also tested for a magnet, and the other methods have spin only where it found one. Each layer is the lowest that was found with every copy whole and touching the slab, and with no atom of the slab over about 1.8 Å from its site. It has to repeat with the cell, so an order that doesn't fit is missed. Copies may not come within bonding distance, of about 1.25 single bonds, except by metal, Si or B atoms, or as bare P. Nothing here tests a layer against breaking up, or against a compound of the film. The cell holds only a few copies, and some counts can't pack evenly in it. So where the binding jumps, and by how much, depends on the cell as well as on the ligand. ", "known_errors": ["Against 9 binding energies of H, O and small molecules on Ru, Rh and Ir, derived from measurements, the mean absolute error was 0.33 eV (29% of the mean size) in rev-vdW-DF2, 0.49 (43%) in r²SCAN+rVV10, 0.33 (29%) in optB88-vdW and 0.29 (25%) in RPBE. In rev-vdW-DF2, all of them were too strong. RPBE's error is mostly that of NH₃ and two alkanes, which it binds too weakly or not at all. In rev-vdW-DF2, 7 differences between them of over 0.2 eV (0.61 on average) were 25% off, and 100% had the right sign. So rev-vdW-DF2 missed our pass mark (0.2 eV and 25%, with differences under 50% off and 85% right in sign). Trends between faces are barely tested. No measured case had a halogen, a precursor or a large ligand, or was on Mo or a compound.", "Against the 7 densest layers seen in vacuum on Ru and Rh, the mean absolute error was 0.10 of a layer (17% of the mean size) in rev-vdW-DF2, 0.14 (23%) in r²SCAN+rVV10, 0.10 (17%) in optB88-vdW and 0.08 (14%) in RPBE. Ours end where one more molecule binds by under 30 kT, partly at assumed temperatures, and Cl's and Br's were 56% and 31% too dense in rev-vdW-DF2, though slow sticking may limit the measured ones. Against 2 measured falls of binding with coverage on Ru, the mean absolute error was 0.18 eV (41% of the mean size) in rev-vdW-DF2, 0.15 (34%) in r²SCAN+rVV10, 0.18 (40%) in optB88-vdW and 0.07 (16%) in RPBE. So rev-vdW-DF2 met our pass mark (20% in the layers, and 0.2 eV and 50% in the falls). No measured case was of a large ligand, or on Mo or a compound.", "For 42 random fragments and faces, a search twice as long from another seed differed by 0.010 eV a copy on average over 216 counts (4% of their mean change with coverage), and 0.24 at worst, where no atom of the slab had moved by over 0.8 Å. Where one had, it was 0.037 eV a copy on average over 69 counts (11% of their mean change with coverage), and 0.23 at worst.", "In 54 random cases with no spin in the narrower cells, VASP's r²SCAN+rVV10 gave the changes in a copy's mean energy with coverage within 0.011 eV of this program's on average (2.4% of their mean size), and 0.05 eV at worst."], "search": "At each count the learned potential PET-MAD began 80 to 96 relaxations, of ordered and random arrangements and of changes to the lowest. Another learned potential also ranked the lowest, with short anneals. DFT relaxed up to 5 of each count, and a lower one may exist.", "reaction": "5 CH4(g) → (Cp)* + 7.5 H2(g)", "how_to_read": "A further copy's energy is the mean for those added since the row before. Structures have z from the clean slab's highest atom, and leave out H. Distances between copies leave out H.", "clean_face_in_rev-vdW-DF2": {"sides_Å": [[14.21, 0.0], [-6.46, 11.91]], "repeats_of_its_smallest_cell": 5, "work_function_eV": 4.87, "highest_atoms_Å": "Ru 11.88 3.36 -2.30; Ru 13.17 0.98 -2.30; Ru 8.00 10.51 -2.30; Ru 9.29 8.12 -2.30; Ru 10.59 5.74 -2.30; Ru -1.70 11.42 -1.58; Ru -0.40 9.03 -1.58; Ru 0.89 6.65 -1.58; Ru 2.18 4.27 -1.59; Ru 3.47 1.89 -1.58; Ru 10.59 1.12 -1.50; Ru 5.42 10.65 -1.49; Ru 6.71 8.26 -1.49; Ru 8.00 5.88 -1.50; Ru 9.29 3.50 -1.49; Ru -3.00 9.17 -0.91; Ru -1.71 6.79 -0.91; Ru -0.42 4.40 -0.91; Ru 0.88 2.02 -0.91; Ru -4.29 11.55 -0.91; Ru 7.97 1.24 -0.76; Ru 2.80 10.77 -0.77; Ru 4.09 8.39 -0.77; Ru 5.38 6.01 -0.77; Ru 6.68 3.62 -0.77; Ru 12.59 2.20 -0.15; Ru 7.42 11.73 -0.15; Ru 8.71 9.35 -0.15; Ru 10.01 6.97 -0.15; Ru 11.30 4.59 -0.15; Ru 0.31 10.96 0.00; Ru 1.61 8.58 0.00; Ru 2.90 6.20 0.00; Ru 4.19 3.81 0.00; Ru 5.48 1.43 0.00"}, "layers": [{"copies": 1, "per_nm²": 0.6, "each_further_copy_eV": {"rev-vdW-DF2": 3.27, "r²SCAN+rVV10": 3.75, "optB88-vdW": 3.39, "RPBE": 5.12, "range": "1.85 eV, 48% of their mean size (0.48 eV without RPBE)", "signs": "agree"}, "in_rev-vdW-DF2": {"copies_by_their_bonds": {"C to 1 Ru (×4); C to 2 Ru": 1}, "bonds_to_the_slab_Å": {"C–Ru": "2.14 to 2.48"}, "mean_bader_charge_e": -0.35, "work_function_eV": 4.48, "largest_move_of_a_slab_atom_Å": 0.09, "structure_Å": "C 4.95 2.71 2.04; C 5.14 4.15 1.88; C 6.56 4.34 1.51; C 7.21 3.07 1.52; C 6.23 2.04 1.89"}}, {"copies": 2, "per_nm²": 1.2, "each_further_copy_eV": {"rev-vdW-DF2": 3.54, "r²SCAN+rVV10": 4.01, "optB88-vdW": 3.59, "RPBE": 5.22, "range": "1.68 eV, 41% of their mean size (0.47 eV without RPBE)", "signs": "agree"}, "mean_of_all_copies_eV": {"rev-vdW-DF2": 3.4, "r²SCAN+rVV10": 3.88, "optB88-vdW": 3.49, "RPBE": 5.17}, "in_rev-vdW-DF2": {"copies_by_their_bonds": {"C to 1 Ru (×5)": 1, "C to 1 Ru (×4); C to 2 Ru": 1}, "bonds_to_the_slab_Å": {"C–Ru": "2.14 to 2.52"}, "to_the_nearest_other_copy_Å": "5.11", "mean_bader_charge_e": -0.33, "work_function_eV": 4.2, "largest_move_of_a_slab_atom_Å": 0.09, "structure_Å": "C 12.32 2.02 2.05; C 13.13 3.20 1.95; C 12.23 4.37 1.94; C 10.88 3.87 1.91; C 10.97 2.42 1.83; C 3.68 5.05 2.05; C 4.99 4.43 1.88; C 5.92 5.51 1.51; C 5.22 6.75 1.52; C 3.82 6.49 1.89"}}, {"copies": 3, "per_nm²": 1.8, "each_further_copy_eV": {"rev-vdW-DF2": 3.53, "r²SCAN+rVV10": 4.0, "optB88-vdW": 3.61, "RPBE": 5.47, "range": "1.94 eV, 47% of their mean size (0.47 eV without RPBE)", "signs": "agree"}, "mean_of_all_copies_eV": {"rev-vdW-DF2": 3.45, "r²SCAN+rVV10": 3.92, "optB88-vdW": 3.53, "RPBE": 5.27}, "in_rev-vdW-DF2": {"copies_by_their_bonds": {"C to 1 Ru (×4); C to 2 Ru": 2, "C to 1 Ru (×5)": 1}, "bonds_to_the_slab_Å": {"C–Ru": "2.13 to 2.53"}, "to_the_nearest_other_copy_Å": "3.64 to 4.33", "mean_bader_charge_e": -0.37, "work_function_eV": 3.99, "largest_move_of_a_slab_atom_Å": 0.1, "structure_Å": "C 4.98 2.67 2.05; C 5.12 4.11 1.89; C 6.53 4.36 1.52; C 7.22 3.12 1.51; C 6.28 2.04 1.88; C 8.50 11.67 1.96; C 7.07 11.61 2.05; C 6.71 10.24 1.81; C 7.89 9.40 1.90; C 9.02 10.30 1.94; C -1.99 7.40 1.45; C -3.40 7.13 1.79; C -3.53 5.69 1.94; C -2.22 5.08 1.79; C -1.28 6.16 1.44"}}, {"copies": 4, "per_nm²": 2.4, "each_further_copy_eV": {"rev-vdW-DF2": 3.51, "r²SCAN+rVV10": 3.98, "optB88-vdW": 3.6, "RPBE": 5.52, "range": "2.01 eV, 48% of their mean size (0.47 eV without RPBE)", "signs": "agree"}, "mean_of_all_copies_eV": {"rev-vdW-DF2": 3.46, "r²SCAN+rVV10": 3.94, "optB88-vdW": 3.55, "RPBE": 5.33}, "in_rev-vdW-DF2": {"copies_by_their_bonds": {"C to 1 Ru (×5)": 3, "C to 1 Ru (×4); C to 2 Ru": 1}, "bonds_to_the_slab_Å": {"C–Ru": "2.13 to 2.45"}, "to_the_nearest_other_copy_Å": "3.43 to 3.61", "mean_bader_charge_e": -0.42, "work_function_eV": 3.79, "largest_move_of_a_slab_atom_Å": 0.11, "structure_Å": "C 1.33 9.44 2.09; C 1.09 10.87 1.96; C 2.36 11.47 1.57; C 3.36 10.45 1.47; C 2.72 9.17 1.84; C 9.93 9.33 1.91; C 8.50 9.37 2.07; C 8.04 8.03 1.85; C 9.17 7.11 1.90; C 10.37 7.93 1.90; C -0.89 2.74 1.78; C -2.23 3.28 1.94; C -2.18 4.73 1.81; C -0.79 5.07 1.46; C -0.01 3.87 1.44; C 4.97 2.74 2.02; C 5.07 4.19 1.86; C 6.47 4.47 1.48; C 7.21 3.25 1.49; C 6.29 2.15 1.85"}}, {"copies": 5, "per_nm²": 3.0, "each_further_copy_eV": {"rev-vdW-DF2": 4.9, "r²SCAN+rVV10": 5.38, "optB88-vdW": 5.14, "RPBE": 7.69, "range": "2.79 eV, 48% of their mean size (0.48 eV without RPBE)", "signs": "agree"}, "mean_of_all_copies_eV": {"rev-vdW-DF2": 3.75, "r²SCAN+rVV10": 4.23, "optB88-vdW": 3.86, "RPBE": 5.8}, "in_rev-vdW-DF2": {"copies_by_their_bonds": {"C to 1 Ru (×5)": 4, "C to 1 Ru (×3); C to 2 Ru (×2); H to 1 Ru": 1}, "bonds_to_the_slab_Å": {"C–Ru": "2.09 to 2.54", "H–Ru": "1.86"}, "to_the_nearest_other_copy_Å": "2.86 to 3.27", "mean_bader_charge_e": -0.48, "work_function_eV": 3.72, "largest_move_of_a_slab_atom_Å": 0.21, "structure_Å": "C 12.19 5.09 1.76; C 12.50 6.49 1.43; C 11.26 7.25 1.70; C 10.21 6.32 2.03; C 10.79 4.99 2.04; C 1.76 7.79 2.21; C 2.52 6.55 2.17; C 3.87 6.88 1.83; C 3.96 8.32 1.59; C 2.64 8.88 1.94; C 5.23 2.38 2.09; C 6.60 2.04 1.84; C 7.29 3.29 1.45; C 6.35 4.36 1.52; C 5.04 3.82 1.93; C -5.30 12.09 1.71; C -5.86 10.78 1.98; C -4.84 9.77 1.77; C -3.66 10.48 1.28; C -3.92 11.89 1.27; C 12.53 0.57 1.73; C 11.64 1.71 1.59; C 10.46 1.25 0.86; C 10.62 -0.17 0.56; C 11.95 -0.59 1.07"}}, {"copies": 6, "per_nm²": 3.5, "each_further_copy_eV": {"rev-vdW-DF2": 5.84, "r²SCAN+rVV10": 6.42, "optB88-vdW": 5.85, "RPBE": 8.24, "range": "2.40 eV, 36% of their mean size (0.58 eV without RPBE)", "signs": "agree"}, "mean_of_all_copies_eV": {"rev-vdW-DF2": 4.1, "r²SCAN+rVV10": 4.59, "optB88-vdW": 4.2, "RPBE": 6.21}, "in_rev-vdW-DF2": {"copies_by_their_bonds": {"C to 1 Ru (×5)": 2, "C to 1 Ru (×4); C to 2 Ru": 1, "C to 1 Ru (×2); C to 2 Ru": 1, "C to 1 Ru (×3); C to 2 Ru": 1, "C to 1 Ru (×4); C to 3 Ru; H to 1 Ru": 1}, "bonds_to_the_slab_Å": {"C–Ru": "2.09 to 2.52", "H–Ru": "1.85"}, "to_the_nearest_other_copy_Å": "2.81 to 3.30", "mean_bader_charge_e": -0.49, "work_function_eV": 3.79, "largest_move_of_a_slab_atom_Å": 0.21, "structure_Å": "C 8.14 9.56 2.01; C 7.17 10.63 2.12; C 7.83 11.89 2.02; C 9.19 11.61 1.63; C 9.42 10.18 1.76; C 2.93 4.36 1.81; C 1.68 5.10 1.56; C 0.66 4.12 1.11; C 1.32 2.79 1.06; C 2.74 2.98 1.43; C 6.97 1.44 2.88; C 5.65 1.44 2.29; C 5.35 0.06 1.95; C 6.53 -0.75 2.27; C 7.48 0.17 2.89; C 2.40 8.17 2.05; C 3.53 7.24 1.95; C 4.66 8.02 1.45; C 4.24 9.37 1.25; C 2.83 9.48 1.66; C -3.41 6.01 1.98; C -2.02 5.68 1.76; C -1.35 6.92 1.32; C -2.33 7.96 1.32; C -3.60 7.42 1.79; C 10.98 3.16 1.73; C 9.69 3.30 1.06; C 9.33 1.97 0.55; C 10.43 1.05 0.82; C 11.47 1.79 1.57"}}, {"copies": 7, "per_nm²": 4.1, "each_further_copy_eV": {"rev-vdW-DF2": 6.2, "r²SCAN+rVV10": 6.87, "optB88-vdW": 5.97, "RPBE": 8.05, "range": "2.08 eV, 31% of their mean size (0.90 eV without RPBE)", "signs": "agree"}, "mean_of_all_copies_eV": {"rev-vdW-DF2": 4.4, "r²SCAN+rVV10": 4.92, "optB88-vdW": 4.45, "RPBE": 6.47}, "in_rev-vdW-DF2": {"copies_by_their_bonds": {"C to 1 Ru (×5)": 2, "C to 1 Ru (×4)": 2, "C to 1 Ru (×4); C to 3 Ru": 1, "C to 1 Ru (×2); C to 2 Ru; H to 1 Ru": 1, "C to 1 Ru": 1}, "bonds_to_the_slab_Å": {"C–Ru": "2.15 to 2.51", "H–Ru": "1.85"}, "to_the_nearest_other_copy_Å": "2.90 to 3.22", "mean_bader_charge_e": -0.43, "work_function_eV": 4.01, "largest_move_of_a_slab_atom_Å": 0.14, "structure_Å": "C -1.09 5.72 1.12; C -0.97 7.16 1.24; C 0.43 7.48 1.56; C 1.20 6.24 1.42; C 0.26 5.14 1.11; C -0.36 -0.01 2.04; C 0.89 0.55 1.60; C 0.74 2.00 1.40; C -0.66 2.31 1.81; C -1.30 1.07 2.11; C 6.63 -0.08 2.19; C 5.87 1.17 2.19; C 4.48 0.82 2.02; C 4.41 -0.59 1.85; C 5.70 -1.17 2.05; C 10.29 8.48 2.28; C 9.15 9.32 2.13; C 8.03 8.48 1.79; C 8.53 7.11 1.72; C 9.92 7.12 2.12; C 9.08 4.17 2.47; C 8.17 3.54 1.67; C 8.86 2.67 0.71; C 10.31 2.83 1.02; C 10.41 3.79 2.09; C 4.56 10.10 1.02; C 3.32 10.78 1.36; C 2.43 9.74 1.91; C 3.12 8.50 1.90; C 4.45 8.70 1.36; C 3.34 5.15 4.02; C 3.38 4.04 3.20; C 4.42 4.24 2.20; C 5.02 5.53 2.52; C 4.36 6.07 3.61"}}, {"copies": 8, "per_nm²": 4.7, "each_further_copy_eV": {"rev-vdW-DF2": 7.92, "r²SCAN+rVV10": 8.63, "optB88-vdW": 7.94, "RPBE": 9.8, "range": "1.88 eV, 22% of their mean size (0.71 eV without RPBE)", "signs": "agree"}, "mean_of_all_copies_eV": {"rev-vdW-DF2": 4.84, "r²SCAN+rVV10": 5.38, "optB88-vdW": 4.89, "RPBE": 6.89}, "in_rev-vdW-DF2": {"copies_by_their_bonds": {"C to 1 Ru": 2, "C to 1 Ru (×3); C to 2 Ru (×2); H to 1 Ru (×2)": 1, "C to 1 Ru (×4); C to 3 Ru": 1, "C to 1 Ru (×2)": 1, "C to 1 Ru (×2); C to 2 Ru": 1, "C to 1 Ru (×5)": 1, "C to 1 Ru (×4); C to 2 Ru; H to 1 Ru": 1}, "bonds_to_the_slab_Å": {"C–Ru": "2.13 to 2.50", "H–Ru": "1.88 to 1.94"}, "to_the_nearest_other_copy_Å": "3.07 to 3.26", "mean_bader_charge_e": -0.45, "work_function_eV": 4.3, "largest_move_of_a_slab_atom_Å": 0.18, "structure_Å": "C 2.68 4.98 4.20; C 2.89 3.94 3.31; C 3.87 4.35 2.34; C 4.29 5.69 2.75; C 3.54 6.06 3.86; C 9.23 4.16 0.57; C 8.56 5.49 0.54; C 7.17 5.30 0.94; C 7.00 3.93 1.35; C 8.18 3.20 0.94; C 0.23 5.09 1.14; C -1.12 5.69 1.11; C -0.98 7.14 1.26; C 0.43 7.44 1.53; C 1.18 6.18 1.47; C 10.19 3.15 3.65; C 10.43 2.13 2.76; C 11.82 2.15 2.34; C 12.42 3.23 3.13; C 11.43 3.84 3.88; C 10.21 7.11 2.79; C 10.09 8.33 2.05; C 8.70 8.76 2.18; C 8.04 7.79 2.99; C 8.96 6.80 3.37; C 7.48 0.01 3.00; C 6.82 1.21 3.02; C 5.54 1.08 2.36; C 5.43 -0.33 1.97; C 6.66 -0.99 2.33; C 0.54 0.18 1.78; C 1.92 -0.26 1.48; C 2.64 0.87 1.01; C 1.78 2.04 1.02; C 0.50 1.60 1.47; C 3.21 10.05 1.48; C 3.95 8.78 1.46; C 5.28 9.05 1.00; C 5.41 10.50 0.72; C 4.09 11.09 1.04"}}], "denser_layers": "The search stopped once further copies bound over 3.5 eV more weakly than a lone one on PET-MAD. Beyond 7 in the cell further copies bind over 3.5 eV more weakly than a lone one in rev-vdW-DF2, so those rows are forced packings. A real layer may saturate well before that.", "whether_the_methods_agree_on_further_copies": {"margin_eV": 0.05, "on_each_member's_sign": {"agree": 8, "disagree": 0}, "on_each_pair's_order": {"agree": 24, "disagree": 1, "too_close_to_tell": 3}}, "run_times": ["a search for a fragment's layers with the learned potential PET-MAD (200 atoms): 5,025 s on 16 vCPUs (AMD EPYC).", "anneals by molecular dynamics, and relaxations with a learned potential, and not DFT, 8 runs (110 to 180 atoms): 68 to 143 s each on one shared H100.", "relaxations with a learned potential, and not DFT, 8 runs (110 to 180 atoms): 1 to 3 s each on one shared H100.", "rev-vdW-DF2 relaxation of a slab in our DFT code, 35 runs (100 to 180 atoms): 60 to 1,491 s each on 16 vCPUs (AMD EPYC, Intel Xeon).", "rev-vdW-DF2 single point on a slab in our DFT code, with a search for lower electronic states, 10 runs (100 to 180 atoms): 44 to 1,289 s each on 16 vCPUs (AMD EPYC).", "r²SCAN+rVV10 single point on a slab in our DFT code, with a search for lower electronic states, 9 runs (100 to 180 atoms): 226 to 501 s each on 16 vCPUs (AMD EPYC).", "optB88-vdW single point on a slab in our DFT code, with a search for lower electronic states, 9 runs (100 to 180 atoms): 54 to 161 s each on 16 vCPUs (AMD EPYC).", "RPBE single point on a slab in our DFT code, with a search for lower electronic states, 9 runs (100 to 180 atoms): 59 to 127 s each on 16 vCPUs (AMD EPYC, Intel Xeon)."]}